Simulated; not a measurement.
{"formula": "AgSnSeF", "space_group": "P4/nmm", "property": "effective masses", "method": {"name": "r²SCAN without spin–orbit coupling or phonons, as the bare bands' conductivity masses, averaged over each edge's carriers at 300 K", "program": "The DFT code and BoltzTraP2 26.3.1", "known_error": "In our tests against HSE06 with spin–orbit coupling, r²SCAN's mean masses were 8% off for the electrons of 12 semiconductors and 13% off for the holes of nine, which were mostly too light."}, "notes": ["A carrier's mass is the harmonic mean over directions.", "The distance to the next band is the least at one k-point, among the states within 0.1 eV of the edge.", "Coordinates of k are in the reciprocal axes of the conventional cell.", "The remaining notes are on the crystal's structure and ground state.", "r²SCAN puts Cu's and Ag's filled d levels too high, so such a compound's gap is typically 0.6 to 1.1 eV too narrow, and can close."], "structure": {"origin_choice": 2, "cell": {"a": 4.059, "c": 9.476}, "sites": [["Ag", "2a", 0.75, 0.25, 0], ["Sn", "2c", 0.25, 0.25, 0.3452], ["Se", "2c", 0.25, 0.25, 0.7984], ["F", "2b", 0.75, 0.25, 0.5]], "relaxed_in": "r²SCAN", "starting_structure": "a calculated one from the Open Quantum Materials Database"}, "values": {"electron_mass_mₑ": 0.62, "electron_masses_by_direction_mₑ": {"in the ab plane": 0.48, "along c": 1.4}, "electron_density_of_states_mass_mₑ": 0.81, "effective_density_of_conduction_states_at_300_K_per_cm3": 1.8e+19, "conduction_bottom_at": "Γ", "distance_to_the_next_conduction_band_eV": 0.64, "hole_mass_mₑ": 0.57, "hole_masses_by_direction_mₑ": {"in the ab plane": 0.38, "along c": 22}, "hole_density_of_states_mass_mₑ": 4.6, "effective_density_of_valence_states_at_300_K_per_cm3": 2.5e+20, "valence_top_at": "near k = (0.19, 0.19, 0.25)", "distance_to_the_next_valence_band_eV": 0.56}, "ground_state": {"method": "r²SCAN", "program": "dft", "energy_above_hull_meV_per_atom": 88, "magnetic_order": "none"}, "run_times": {"this_property": ["r²SCAN single point with band energies, 2 runs (8 atoms, 64 k-points): 7 s (bands at 1 k-point) and 10 s (bands at 40 k-points) on 4 vCPUs (AMD EPYC).", "r²SCAN single point with band energies, 5 runs (8 atoms, 64 k-points): from 7 s (bands at 200 k-points) to 12 s (bands at 320 k-points) on 16 vCPUs (AMD EPYC), summing to 49 s.", "BoltzTraP2, band interpolation and Boltzmann transport (8 atoms, 3 bands, 716 irreducible k-points): 17 s on 4 vCPUs (Intel Xeon).", "Together these used 15 vCPU-minutes."]}}